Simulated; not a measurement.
{"formula": "NbTe2", "space_group": "R3m", "property": "electron–phonon coupling and superconductivity", "method": {"name": "An attempt at harmonic phonons and their coupling to the electrons by linear response in r²SCAN, without spin–orbit coupling", "program": "dft", "known_error": "In our tests, several metals that have been made had an imaginary phonon in PBEsol, and of the 48 that didn't, three had one in r²SCAN."}, "notes": ["The run wasn't on the structure given, but on the one to which it relaxes again in r²SCAN without dispersion forces or moments.", "The remaining notes are on the crystal's structure and ground state.", "r²SCAN+rVV10 can give a metal moments that are too large, or that the real one lacks, and can choose the wrong order."], "caution": "The crystal's structure or ground state is in some doubt; see the notes after the results.", "values": {"electron_phonon_coupling_lambda": null, "superconducting_temperature_K": null}, "structure": {"cell": {"a": 3.708, "c": 20.865}, "sites": [["Nb", "3a", 0, 0, 0], ["Te", "3a", 0, 0, 0.2464], ["Te", "3a", 0, 0, 0.4208]], "relaxed_in": "r²SCAN+rVV10", "starting_structure": "a calculated one from the Open Quantum Materials Database"}, "ground_state": {"method": "r²SCAN+rVV10", "program": "dft", "energy_above_hull_meV_per_atom": 0, "magnetic_order": "ferromagnetic", "kind_of_order_is_decided_in_this_method": false}, "notes_on_the_results": {"notes": ["No value is given. The ground state has moments, which a run in PBEsol didn't keep, and this calculation is of the crystal without them.", "In r²SCAN it has an imaginary harmonic phonon, of 7.6i meV at q = (0, 0.5, 1) in the reciprocal axes of the cell that is given. The crystal may distort, or be held by its atoms' own motion, or the functional may be wrong. In that phonon, Nb has 69% of the atoms' mean square displacement and Te 31%. That displacement is 70% in the plane of a and b and 30% along c. Of the mean square motion between Nb and its nearest neighbours (Te), 5% is along the bonds and the rest across them.", "The remaining notes are on the crystal's structure and ground state.", "The magnetic order is undecided, since the lowest states are too close to rank with confidence."]}, "run_times": {"this_property": ["r²SCAN single point (3 atoms, 108 k-points): 7 s on 4 vCPUs (Intel Xeon).", "r²SCAN relaxation (3 atoms, 500 k-points, 6 steps): 14 s on 4 vCPUs (Intel Xeon).", "r²SCAN relaxation (3 atoms, 2,916 k-points, 4 steps): 12 s on 16 vCPUs (Intel Xeon).", "r²SCAN DFPT electron–phonon coupling with its ground state, Boltzmann resistivity and Eliashberg equations, stopped early after an imaginary phonon (3 atoms, 432 k-points, 16-point q-mesh): 76 s on 16 vCPUs (Intel Xeon).", "Together these used 25 vCPU-minutes."]}}